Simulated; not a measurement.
{"formula": "SnF4", "space_group": "I4_1/amd", "property": "surface energy and band edges", "of": {"face": "(1 0 1)", "termination": "F, with F at 0.50 Å and 2 F at 0.75 Å beneath it as cut"}, "method": {"name": "r²SCAN on a slab, with HSE06 for the band edges that are marked so", "program": "dft", "known_error": "In our tests on ten faces, ionisation energies were on average 0.4 eV off in HSE06 and 0.8 in r²SCAN, and up to 1.1 and 1.7 too low (MgO), and seven faces' affinities 0.3 and 0.4 eV off on average, and up to 0.9 and 1.2; the surface energy is untested."}, "notes": ["The band edges are the crystal's own, and leave out the face's states in the gap.", "The cut breaks 7.3 Sn–F (2.21 Å) bonds per nm², for the two new faces together.", "The slab is bare and stoichiometric. A learned potential (PET-OMat) chose its cut and starting positions, from which r²SCAN relaxed it, with its middle held. A reconstruction may have been missed.", "The values leave out spin–orbit coupling.", "The remaining notes are on the crystal's structure and ground state.", "The gap of a halide in r²SCAN is typically 25 to 35% too narrow, by our tests."], "structure": {"origin_choice": 2, "cell": {"a": 6.36, "c": 5.83}, "sites": [["Sn", "4a", 0, 0.75, 0.125], ["F", "16h", 0, 0.0574, 0.1915]], "relaxed_in": "r²SCAN", "starting_structure": "a calculated one from the Open Quantum Materials Database", "slab": {"atoms": 50, "thickness_A": 21.5, "surface_cell": {"a": 5.36, "b": 5.36, "gamma": 107.2}}}, "values": {"surface_energy_J_per_m2": 0.18, "ionisation_energy_eV": 11.01, "electron_affinity_eV": 6.63, "ionisation_energy_hse06_eV": 12.15, "electron_affinity_hse06_eV": 6.42, "gap_at_face_eV": 4.16, "filled_surface_states_above_valence_top_eV": 0.22, "tensile_surface_stress_averaged_over_directions_N_per_m": 0.2, "outer_atoms_move_out_from_slab_middle_A": {"F": 0.34}}, "ground_state": {"method": "r²SCAN", "program": "dft", "energy_above_hull_meV_per_atom": 7, "magnetic_order": "none"}, "notes_on_the_results": {"notes": ["The remaining notes are on the crystal's structure and ground state.", "The crystal lies 7 meV per atom above another structure of this formula, a measured one (COD 1528582) in space group I4/mmm."]}, "run_times": {"this_property": ["The learned potential PET-OMat, first guess at the structure, which DFT may not use (10 atoms): 9 s on 4 vCPUs (AMD EPYC).", "The learned potential PET-OMat, screening and relaxations of candidate slabs, 3 runs (at most 128 atoms): from 73 s (1 face) to 6.7 min (13 faces) on 16 vCPUs (AMD EPYC), summing to 10 min.", "r²SCAN relaxation in a fixed cell, 6 runs (cell with vacuum): from 9 s (40 atoms, 9 k-points, 6 steps) to 27 s (80 atoms, 6 k-points, 7 steps) on 16 vCPUs, summing to 1.9 min.", "r²SCAN single point, 8 runs: from 4 s (10 atoms, 128 k-points) to 48 s (50 atoms, 6 k-points, cell with vacuum) on 4 vCPUs, summing to 2.9 min.", "r²SCAN single point, 4 runs (cell with vacuum): from 11 s (50 atoms, 12 k-points) to 18 s (80 atoms, 12 k-points) on 16 vCPUs, summing to 59 s.", "r²SCAN single point with band energies, 3 runs (cell with vacuum): from 20 s (50 atoms, 16 k-points, bands at 24 k-points) to 42 s (80 atoms, 12 k-points, bands at 22 k-points) on 16 vCPUs, summing to 98 s.", "r²SCAN single point with band energies, 2 runs (10 atoms, bands at 1 k-point): 3 s (45 k-points) and 3 s (4×4×4 k-mesh) on 4 vCPUs (AMD EPYC).", "HSE06 single point with band energies (10 atoms, 45 k-points, bands at 2 k-points): 6 s on 16 vCPUs (AMD EPYC).", "HSE06 single point, 3 runs (cell with vacuum): from 38 s (40 atoms, 6 k-points) to 57 s (50 atoms, 6 k-points) on 16 vCPUs, summing to 2.2 min.", "Together these used 4.8 vCPU-hours.", "These runs were for 3 cuts of its faces together."]}}